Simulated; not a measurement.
{"formula": "SrSO4", "space_group": "Pnma", "property": "the electronic permittivity and Born charges in a chosen functional, on the same structure", "method": {"name": "the electrons' response, starting from the crystal as relaxed in r²SCAN", "program": "our DFT code", "settings": {"functional": "pbesol"}, "run_in": "PBEsol", "as_run": ["Our DFT code calculated the response to a field by perturbation theory in PBEsol, on the structure from r²SCAN."], "by_quantity": ["birefringence: PBEsol, on the structure from r²SCAN, of the electrons alone, at long wavelengths; in size", "electronic permittivity: PBEsol, on the structure from r²SCAN", "refractive index: PBEsol, on the structure from r²SCAN, of the electrons alone, at long wavelengths"], "in_general": "Perturbation theory in the chosen functional, with no U, gives the electrons' response to a uniform field, with local fields and exchange and correlation. The structure and magnetic order stay the ground state's, so a difference between functionals is the electrons' alone. Against about 20 crystals' measurements, the mean permittivity in PBEsol was typically 10% high, in r²SCAN 4% high and in HSE06 2% off, more at narrow gaps. Our DFT code, or in a repeat VASP, gives the permittivity and the Born charges, and our own scripts impose the crystal's symmetry and the charges' sum rule, and take square roots for the indices."}, "notes": ["Our DFT code calculated the response to a field by perturbation theory in PBEsol, on the structure from r²SCAN."], "structure": {"cell": {"a": 8.361, "b": 5.353, "c": 6.884}, "sites": [["Sr", "4c", 0.1838, 0.25, 0.1572], ["S", "4c", 0.0629, 0.25, 0.6842], ["O", "4c", 0.1952, 0.25, 0.5421], ["O", "4c", 0.4057, 0.25, 0.9095], ["O", "8d", 0.0781, 0.0249, 0.8104]], "relaxed_in": "r²SCAN", "starting_structure": "a measured one from the Crystallography Open Database"}, "values": {"electronic_permittivity_in_PBEsol": 2.83, "refractive_index_in_PBEsol": 1.683, "birefringence_in_PBEsol": 0.012}, "notes_on_the_results": {"notes": ["Electronic permittivity ε∞, with the ions held: 2.86 along a, 2.82 along b and 2.82 along c, with a mean of 2.83. Well below the gap and above the vibrations, the mean gives a refractive index of 1.683, and the birefringence is 0.012.", "Born charges in e, as means over directions: Sr +2.67 (principal values +2.46, +2.58 and +2.97), S +3.47, O1 −1.50 (principal values −2.23, −1.17 and −1.10), O2 −1.50 (principal values −2.49, −1.02 and −0.97), O3 −1.57 (principal values −2.30, −1.25 and −1.16)."]}, "run_times": {"this_calculation": ["Our DFT code, PBEsol single point (24 atoms, 36 k-points): 5 s on 4 vCPUs (Intel Xeon).", "Our DFT code, PBEsol DFPT permittivity and Born charges with their ground state (24 atoms, 36 k-points): 60 s on 16 vCPUs (Intel Xeon).", "Together these used 16 vCPU-minutes."]}}